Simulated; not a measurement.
{"material": "amorphous Sn₇₄In₂₆ oxide", "family": "amorphous oxide semiconductors", "design": {"base": "Sn", "second": "In", "second_percent": 26, "third": null, "third_percent": 0, "fourth": null, "fourth_percent": 0}, "nominal_atomic_percent": {"In": 9.06, "O": 65.16, "Sn": 25.78}, "method": "One cell of this glass, which learned potentials quenched from the melt and DFT then relaxed. One cell's values scatter about the glass's. Springs kept the hot anions from pairing. So fast a quench leaves more disorder than a real glass has, and the composition may really crystallise or unmix. VASP then calculated the cells in r²SCAN+rVV10 at one k-point, without spin. A cell counts as relaxed if no force is over 0.15 eV/Å. A learned potential proposes how the ions follow a strain or a field, and directions in which it slides are pinned. That can leave one cell's modulus a fifth too high. The moduli are Voigt's averages, an upper bound. Neighbours are counted within 1.32 times the cation's usual distance to its three nearest anions, and their means are over the cations. The mean bond length averages each kind of bond's median. The formation energy is from the elements' crystals and molecules, whose runs had their own cutoff and k-meshes, with no correction. The electrons' responses are plain r²SCAN's. ε∞ is from our DFT code, by perturbation theory on a 3×3×3 mesh, with the cells as VASP had relaxed them. The ions' part of κ is VASP's, with Born charges from a finite field at one k-point. The spectrum is VASP's, of independent electrons on a 3×3×3 mesh, with the empty bands raised by HSE06's shift. Tauc's line is fitted where α is 30,000 to 200,000 per cm, and no gap is given where it ends well below the cells' lowest transitions. The index is at 633 nm, from our DFT code's ε∞, with that spectrum's dispersion.", "check_against_measurements": {"summary": "Against measurements on dense films and bulk glasses of oxides and oxynitrides, this method's mean error, and its root-mean-square error in a change, were: density 1% low and 5% (45 cases); Young's modulus 18% low and 21% (29 cases); index 1% high and 3% (34 cases); dielectric constant κ 3% low and 37% (76 cases); Tauc gap 13% low and 23% (31 cases, and 1 with no value). Over amorphous materials of all sorts, they were 1% high and 2% for 50 bond lengths, and 1% high and 13% for 53 coordination numbers. No formation energy or thermal conductivity was compared. Those cases had ε∞ from VASP's finite field at one k-point, so the index and κ with our DFT code's ε∞ haven't been compared with measurements.", "properties": {"density": {"bar": "met", "least_change_taken_as_resolved": "12%"}, "Young's modulus": {"bar": "missed, with an error in a change of 21% (23% among films), against a bar of 11% and 64% for predicting no change", "least_change_taken_as_resolved": "26%"}, "refractive index": {"bar": "missed, with an error in a change of 4.1% among films, against a bar of 3.5% and 19% for predicting no change", "least_change_taken_as_resolved": "7%"}, "dielectric constant κ": {"bar": "missed, with an error in a change of 37% (45% among films), against a bar of 15% and 90% for predicting no change", "least_change_taken_as_resolved": "57%"}, "mean bond length": {"bar": "missed, with an error in a change of 2.7% among films, against a bar of 2% and 22% for predicting no change", "least_change_taken_as_resolved": "4%"}, "mean coordination number": {"bar": "missed, with an error in a change of 13% (15% among films), against a bar of 10% and 69% for predicting no change", "least_change_taken_as_resolved": "17%"}}}, "atoms_in_the_cell": {"In": 8, "O": 64, "Sn": 26}, "density_g_per_cm3": 6.797, "youngs_modulus_gpa": 144.329, "mean_coordination": 5.941, "mean_bond_length_angstrom": 2.098, "formation_energy_ev_per_atom": -1.765, "static_dielectric_constant": 15.728, "refractive_index": 2.175, "tauc_gap_ev": 2.051, "bulk_modulus_gpa": 138.404, "shear_modulus_gpa": 54.414, "electronic_dielectric_constant": 4.498, "hse06_gap_between_levels_at_gamma_ev": 1.699, "failures": [], "structure_from_the_learned_potential": {"cubic_cell_side_angstrom": 10.732, "positions_angstrom": {"In": [[10.12, 3.208, 5.528], [7.423, 4.644, 3.083], [9.693, 8.23, 9.301], [9.94, 1.135, 9.8], [1.623, 2.282, 0.935], [6.782, 6.575, 8.746], [5.97, 8.672, 4.096], [4.737, 1.731, 6.669]], "O": [[4.732, 8.191, 2.567], [9.972, 6.285, 6.039], [9.984, 3.882, 7.557], [6.801, 7.92, 5.801], [6.298, 6.018, 4.097], [4.839, 6.119, 7.878], [4.192, 7.551, 5.269], [2.556, 5.064, 9.552], [10.461, 8.178, 0.529], [5.631, 3.417, 2.812], [6.9, 10.497, 3.86], [1.916, 9.902, 5.403], [4.449, 4.255, 6.202], [3.588, 5.237, 3.721], [8.284, 2.276, 9.284], [10.583, 8.646, 7.128], [0.124, 6.488, 8.613], [10.26, 1.957, 1.079], [3.242, 1.456, 10.589], [7.349, 8.423, 2.36], [2.558, 8.044, 7.693], [7.935, 3.659, 1.137], [5.194, 6.897, 10.167], [0.984, 10.655, 10.215], [9.169, 6.121, 2.172], [1.478, 1.087, 2.653], [7.967, 8.159, 8.033], [0.007, 4.897, 10.703], [1.558, 6.93, 4.888], [6.455, 1.29, 1.132], [6.464, 0.203, 7.016], [5.072, 8.839, 8.138], [10.228, 9.978, 2.244], [4.442, 10.22, 4.941], [1.799, 4.97, 6.938], [3.448, 0.172, 7.57], [1.107, 6.549, 2.444], [2.511, 4.022, 1.483], [0.463, 0.865, 7.78], [4.979, 3.847, 10.552], [8.742, 10.177, 9.43], [7.702, 4.79, 9.452], [8.068, 7.143, 10.552], [5.737, 0.926, 9.505], [3.528, 6.397, 1.406], [8.48, 2.27, 6.421], [3.429, 9.506, 0.001], [0.916, 4.135, 4.416], [9.616, 7.829, 4.1], [6.06, 2.023, 5.071], [3.128, 2.034, 5.022], [6.272, 5.687, 1.511], [8.322, 1.8, 3.599], [5.957, 3.16, 8.157], [2.256, 9.127, 2.734], [1.951, 7.571, 10.422], [0.944, 2.616, 9.583], [9.144, 4.486, 4.2], [4.324, 0.642, 2.444], [7.289, 5.414, 6.902], [6.125, 9.383, 10.718], [8.986, 10.022, 5.764], [10.688, 1.263, 4.856], [3.224, 2.701, 7.931]], "Sn": [[7.628, 0.761, 5.463], [1.466, 9.267, 0.868], [4.486, 4.659, 1.767], [2.764, 4.044, 5.152], [1.742, 5.774, 0.672], [8.774, 5.295, 0.372], [2.229, 1.129, 8.832], [8.765, 7.933, 6.047], [10.077, 1.098, 2.873], [2.85, 0.259, 3.868], [3.738, 9.199, 6.503], [3.002, 7.214, 3.362], [6.684, 2.716, 10.41], [7.935, 3.665, 7.748], [4.243, 4.287, 8.585], [6.78, 10.025, 8.785], [0.743, 4.495, 8.716], [1.039, 6.919, 6.848], [5.565, 5.973, 5.879], [10.565, 5.957, 3.996], [9.262, 8.223, 2.16], [3.691, 7.938, 9.409], [0.187, 10.467, 6.202], [4.787, 0.212, 0.436], [6.114, 1.494, 3.1], [6.056, 7.631, 1.091]]}}, "structure_relaxed_by_dft": {"cubic_cell_side_angstrom": 10.71, "positions_angstrom": {"In": [[10.114, 3.208, 5.531], [7.409, 4.585, 3.084], [9.685, 8.225, 9.287], [9.919, 1.143, 9.769], [1.622, 2.284, 0.94], [6.764, 6.573, 8.726], [5.967, 8.662, 4.09], [4.731, 1.734, 6.661]], "O": [[4.726, 8.174, 2.561], [9.952, 6.269, 6.031], [9.956, 3.879, 7.555], [6.779, 7.893, 5.796], [6.296, 5.972, 4.088], [4.806, 6.11, 7.866], [4.181, 7.532, 5.262], [2.553, 5.064, 9.53], [10.444, 8.171, 0.536], [5.597, 3.389, 2.787], [6.905, 10.475, 3.848], [1.912, 9.879, 5.39], [4.444, 4.241, 6.184], [3.584, 5.234, 3.709], [8.259, 2.268, 9.257], [10.576, 8.636, 7.121], [0.122, 6.473, 8.6], [10.235, 1.953, 1.068], [3.23, 1.44, 10.578], [7.339, 8.399, 2.368], [2.554, 8.023, 7.674], [7.929, 3.636, 1.135], [5.187, 6.864, 10.154], [0.973, 10.612, 10.166], [9.163, 6.11, 2.176], [1.47, 1.087, 2.651], [7.96, 8.142, 8.017], [10.709, 4.888, 10.684], [1.557, 6.917, 4.876], [6.459, 1.271, 1.129], [6.449, 0.202, 6.998], [5.072, 8.811, 8.121], [10.173, 9.971, 2.261], [4.443, 10.203, 4.93], [1.789, 4.949, 6.918], [3.441, 0.167, 7.556], [1.101, 6.538, 2.439], [2.509, 4.019, 1.473], [0.466, 0.89, 7.745], [4.97, 3.837, 10.535], [8.727, 10.165, 9.409], [7.678, 4.787, 9.437], [8.052, 7.143, 10.544], [5.715, 0.928, 9.479], [3.518, 6.399, 1.392], [8.46, 2.271, 6.405], [3.43, 9.476, 10.685], [0.92, 4.126, 4.389], [9.598, 7.82, 4.104], [6.038, 2.024, 5.054], [3.117, 2.029, 5.012], [6.275, 5.667, 1.51], [8.288, 1.829, 3.575], [5.94, 3.153, 8.129], [2.246, 9.112, 2.72], [1.939, 7.553, 10.386], [0.943, 2.613, 9.566], [9.127, 4.477, 4.207], [4.32, 0.62, 2.44], [7.271, 5.408, 6.887], [6.122, 9.357, 10.694], [8.958, 10.003, 5.767], [10.65, 1.261, 4.845], [3.206, 2.697, 7.919]], "Sn": [[7.61, 0.769, 5.452], [1.479, 9.246, 0.847], [4.476, 4.661, 1.761], [2.761, 4.041, 5.139], [1.729, 5.766, 0.669], [8.747, 5.289, 0.379], [2.227, 1.125, 8.817], [8.745, 7.915, 6.039], [10.043, 1.113, 2.864], [2.842, 0.263, 3.863], [3.743, 9.178, 6.493], [2.996, 7.209, 3.356], [6.671, 2.706, 10.398], [7.911, 3.662, 7.732], [4.237, 4.275, 8.581], [6.769, 10.007, 8.765], [0.742, 4.486, 8.701], [1.04, 6.904, 6.835], [5.55, 5.96, 5.863], [10.543, 5.945, 3.986], [9.248, 8.207, 2.163], [3.688, 7.891, 9.381], [0.184, 10.448, 6.188], [4.78, 0.201, 0.434], [6.105, 1.48, 3.089], [6.053, 7.611, 1.091]]}}, "run_times": ["r²SCAN response to a field in our DFT code, 4 runs (98 to 103 atoms): 26 to 31 s each on one H100."]}